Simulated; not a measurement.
{"formula": "HgCl", "space_group": "I4/mmm", "property": "electric field gradients and quadrupole couplings", "method": {"name": "r²SCAN+rVV10", "program": "dft", "known_error": "These runs use's own PAW data, which differ from the ground state's."}, "notes": ["The gradients are for atoms at rest. Vzz is the tensor's principal value of largest size. A coupling is the size of eQVzz/h, for the isotope's tabulated quadrupole moment Q (Stone, IAEA, INDC(NDS)-0833, 2021).", "Spin–orbit coupling is left out, which can move the gradients at and beside Hg. In our tests it moved some heavy elements' by next to nothing, and Bi's in Bi₂Se₃ by over half.", "We haven't compared a gradient at Hg with measurement, so the known error doesn't cover it.", "The remaining notes are on the crystal's structure and ground state.", "In a crystal of molecules, the gap in r²SCAN+rVV10 was typically 35 to 45% narrower than by G₀W₀ in our tests."], "values": {"sites": {"Hg": {"Vzz_1e21_V_per_m2": -51.5, "asymmetry": 0.0, "Vzz_axis": "along c (along its bonds to Cl and Hg)", "isotope": "201Hg", "quadrupole_coupling_size_MHz": 482, "highest_NQR_line_MHz": 241}, "Cl": {"Vzz_1e21_V_per_m2": 11.9, "asymmetry": 0.0, "isotope": "35Cl", "quadrupole_coupling_size_MHz": 23.6, "highest_NQR_line_MHz": 11.8}}}, "structure": {"cell": {"a": 4.411, "c": 11.015}, "sites": [["Hg", "4e", 0, 0, 0.1161], ["Cl", "4e", 0, 0, 0.3389]], "relaxed_in": "r²SCAN+rVV10", "starting_structure": "a measured one from the Crystallography Open Database"}, "ground_state": {"method": "r²SCAN+rVV10", "program": "dft", "energy_above_hull_meV_per_atom": 0, "magnetic_order": "none"}, "run_times": {"this_property": ["r²SCAN+rVV10 single point with electric field gradients (4 atoms, 400 k-points): 7 s on 4 vCPUs (Intel Xeon)."]}}